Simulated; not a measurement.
{"formula": "CuAl2Se3S", "space_group": "P1", "property": "plasma frequency and Fermi velocity", "method": {"name": "r²SCAN", "program": "The DFT code and BoltzTraP2 26.3.1", "known_error": "In our tests on 28 metals, its plasma frequencies missed the measured ones by 13% in the median and were mostly too high, most of all in the magnets Fe and FeSn, at 1.7 and 2.6 times the measured."}, "notes": ["BoltzTraP2 interpolated the bands from 2024 irreducible k-points. The sums over the Fermi surface are at 300 K, without spin–orbit coupling. The plasma frequency is Drude's, unscreened. All electrons are taken to have one mean free path λ, which isn't calculated. Correlations that make electrons heavier are left out.", "These are the figures of the magnetic order that is given, and can change much with that order.", "The remaining notes are on the crystal's structure and ground state.", "r²SCAN can give a metal moments that are too large, or that the real one lacks, and can choose the wrong order."], "caution": "Some of these results are doubtful; see the notes after them.", "values": {"plasma_frequency_eV": 0.92, "rms_fermi_velocity_1e5_m_per_s": 1.79, "resistivity_times_mean_free_path_1e-16_ohm_m2": 114, "lowest_plasma_frequency_eV": 0.82, "highest_plasma_frequency_eV": 0.99, "resistivity_times_mean_free_path_along_best_axis_1e-16_ohm_m2": 102, "resistivity_times_mean_free_path_along_worst_axis_1e-16_ohm_m2": 141, "spin_polarisation_of_current_percent": -98}, "structure": {"cell": {"a": 5.53, "b": 5.585, "c": 6.457, "alpha": 64.5, "beta": 65.75, "gamma": 89.42}, "sites": [["Cu", "1a", 0, 0, 0], ["Al", "1a", 0.5198, 0.491, 0.9896], ["Al", "1a", 0.7601, 0.2415, 0.482], ["Se", "1a", 0.1389, 0.618, 0.2465], ["Se", "1a", 0.3851, 0.378, 0.7296], ["Se", "1a", 0.9004, 0.8618, 0.7318], ["S", "1a", 0.6372, 0.1297, 0.2368]], "relaxed_in": "r²SCAN", "starting_structure": "a calculated one from the Open Quantum Materials Database"}, "ground_state": {"method": "r²SCAN", "program": "dft", "energy_above_hull_meV_per_atom": 70, "magnetic_order": "ferromagnetic"}, "notes_on_the_results": {"notes": ["The plasma frequency is 0.99 eV at 12° from b, 0.95 at 11° from [101] and 0.82 at 21° from [11−1], with a root mean square of 0.92.", "The resistivity times λ is 102 × 10⁻¹⁶ Ω m² at 16° from b, 107 at 4° from [101] and 141 at 23° from [11−1], with a harmonic mean of 114.", "The mean plasma frequency is 0.09 eV for the majority spin and 0.92 eV for the minority spin, which add in squares. In these sums the two spins have 0.01 and 0.23 states per eV and atom, with root-mean-square velocities of 1.13 and 1.80 × 10⁵ m/s. With one relaxation time, the current's spin polarisation is 98%, in favour of the minority spin.", "In this method it has few carriers, whose number rests on a slight overlap of the bands, so these figures are only rough."]}, "run_times": {"this_property": ["r²SCAN single point with band energies, 6 runs (7 atoms, 640 k-points, spin-polarised): from 49 s (bands at 270 k-points) to 75 s (bands at 1,012 k-points) on 16 vCPUs (AMD EPYC), summing to 6.3 min.", "BoltzTraP2, band interpolation and Boltzmann transport, 3 runs (7 atoms, 7 bands): from 4 s (270 irreducible k-points) to 21 s (2,024 irreducible k-points) on 4 vCPUs (AMD EPYC), summing to 29 s.", "Together these used 1.7 vCPU-hours."]}}